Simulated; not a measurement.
{"formula": "Ag2Mn3V3O12", "space_group": "C2/c", "property": "relaxed structure and formation energy", "method": {"name": "r²SCAN", "program": "dft", "known_error": "On oxides and halides in our tests, it missed measured formation enthalpies by 0.07 eV per atom and volumes by 1% on average. Its competing phases and elements may have used any of our builds. Put on one zero, their energies agreed within 0.13 meV per atom in nine of ten, but about one magnetic run in fifty ended in another state."}, "notes": ["A learned potential took the relaxation's first steps, and DFT finished it. No distortion of lower symmetry was looked for, except any that an order of spins or orbitals brings, so the crystal may be unstable against one.", "The hull is built from a list of measured and predicted phases of these elements, in the same method. Most of those were relaxed by a learned potential and then loosely by DFT, which in a few left the potential's cell as it was.", "In our tests the cohesive energies of 22 transition metals missed by 0.4 eV per atom on average, and a compound carries its elements' errors in proportion.", "A label such as Ag1 counts that element's sites, in the structure's order.", "Our list of phases has no other structure of this formula, so none was compared.", "r²SCAN can choose the wrong magnetic order, or give one to a crystal that really has none."], "caution": "Some of these results are doubtful; see the notes after them.", "structure": {"cell": {"a": 11.782, "b": 13.063, "c": 6.821, "beta": 111.79}, "sites": [["Ag", "4a", 0, 0, 0], ["Ag", "4e", 0, 0.495, 0.25], ["Mn", "4e", 0, 0.7691, 0.25], ["Mn", "8f", 0.2096, 0.3384, 0.6198], ["V", "4e", 0, 0.2079, 0.25], ["V", "8f", 0.2281, 0.3881, 0.1201], ["O", "8f", 0.0412, 0.2801, 0.4825], ["O", "8f", 0.1155, 0.1274, 0.252], ["O", "8f", 0.1204, 0.101, 0.825], ["O", "8f", 0.159, 0.4934, 0.6014], ["O", "8f", 0.1604, 0.3257, 0.8791], ["O", "8f", 0.2161, 0.3182, 0.3286]], "relaxed_in": "r²SCAN", "before_relaxation": {"source": "a calculated one from the Materials Project", "space_group": "C2/c", "cell": {"a": 12.066, "b": 13.427, "c": 6.932, "beta": 111.6}, "sites": [["Ag", "4a", 0, 0, 0], ["Ag", "4e", 0, 0.493, 0.25], ["Mn", "4e", 0, 0.7699, 0.25], ["Mn", "8f", 0.2084, 0.3389, 0.6174], ["V", "4e", 0, 0.2069, 0.25], ["V", "8f", 0.2276, 0.3885, 0.1186], ["O", "8f", 0.0394, 0.2781, 0.4825], ["O", "8f", 0.1148, 0.1265, 0.2582], ["O", "8f", 0.1217, 0.0994, 0.8264], ["O", "8f", 0.1574, 0.4947, 0.5984], ["O", "8f", 0.1615, 0.3263, 0.8782], ["O", "8f", 0.2141, 0.3188, 0.3258]]}}, "values": {"formation_energy_eV_per_atom": -2.079, "energy_above_hull_meV_per_atom": 36, "cohesive_energy_eV_per_atom": 5.26, "band_gap_eV": 0.05, "gap_is_direct": false, "least_direct_gap_eV": 0.1, "density_g_per_cm3": 4.94, "volume_Å3_per_atom": 12.19, "magnetic_order": "ferromagnetic", "kind_of_order_is_decided_in_this_method": true, "net_moment_μB_per_formula_unit": 14.0, "dimensions_of_bonding": 3, "is_polar": false, "nearest_neighbours_Å": {"V–O": 1.69, "Mn–O": 1.97, "Ag–O": 2.42}, "neighbours": {"Ag1": "6 O (2 at 2.42, 2 at 2.52 and 2 at 2.54 Å) [2 more O at 3.03 Å]", "Ag2": "6 O (2 at 2.43, 2 at 2.44 and 2 at 2.93 Å) [2 more O at 3.17 Å]", "Mn1": "6 O (4 at 2.15 and 2 at 2.16 Å)", "Mn2": "6 O at 1.97 to 2.20 Å [MnO₆ octahedron, uneven bonds, angles 80 to 103°]", "V1 and V2": "4 O at 1.69 to 1.75 Å [VO₄ tetrahedron, angles 104 to 115°]", "O1 and O6": "1 V at 1.74 to 1.75 Å and 2 Mn at 2.00 to 2.20 Å", "O2": "1 V at 1.72 Å, 1 Mn at 1.97 Å (V–O–Mn 124°) and 1 Ag at 2.42 Å", "O3 and O4": "1 V at 1.69 to 1.73 Å, 1 Mn at 2.10 to 2.15 Å (V–O–Mn 122 to 138°) and 2 Ag at 2.43 to 2.54 Å", "O5": "1 V at 1.74 Å, 2 Mn at 2.06 and 2.16 Å and 1 Ag at 2.93 Å"}, "shortest_distances_of_other_pairs_Å": {"Mn–Mn": 3.17, "Ag–V": 3.21, "Mn–V": 3.26, "Ag–Ag": 3.41, "Ag–Mn": 3.47, "V–V": 3.91}, "lowest_mixture_of_other_formulas": [{"formula": "MnV2O6", "space_group": "C2/c", "share_of_atoms": 0.675, "formation_energy_eV_per_atom": -2.464, "structure_is_from": "the Materials Project"}, {"formula": "MnO2", "space_group": "P4_2/mnm", "share_of_atoms": 0.225, "formation_energy_eV_per_atom": -2.008, "structure_is_from": "the Materials Project"}, {"formula": "Ag", "share_of_atoms": 0.1}], "energy_above_that_mixture_meV_per_atom": 36}, "notes_on_the_results": {"notes": ["Through its 6 O, Ag1 shares edges with 2 Ag and 2 Mn, and corners with 2 Mn and 6 V. Through its 6 O, Ag2 shares edges with 2 Ag, 3 Mn and 2 V, and corners with 2 Mn and 2 V. Through its 6 O, Mn1 shares edges with 3 Ag and 2 Mn, and corners with 6 V. Through its 6 O, Mn2 shares edges with 1 Ag and 2 Mn, and corners with 2 Ag and 6 V. Through its 4 O, V1 shares corners with 2 Ag and 6 Mn. Through its 4 O, V2 shares an edge with 1 Ag, and corners with 3 Ag and 6 Mn.", "The formation energy is relative to fcc Ag, antiferromagnetic δ-Mn (lower in r²SCAN than its usual form), bcc V and O₂ molecules.", "The MnV₂O₆ in the mixture lies 4 meV per atom below a measured form, which is in space group C2/m (COD 2002874).", "The relaxed crystal is itself among the listed phases, one from the Materials Project, and the Materials Project or the COD lists a sample in its space group.", "The band gap is indirect, from the zone-boundary point k = (0.5, 0.5, −0.5) to Γ. Both edges of the gap belong to the majority spin. The least direct gap within one spin lies at the zone-boundary point k = (0.5, 0.5, −0.5). Here k is in the reciprocal axes of the conventional cell.", "Without a U, the gap in r²SCAN of a compound with moments on an open d shell can be several times too narrow."]}, "run_times": {"relaxation_and_ground_state": ["The learned potential PET-OMat, first guess at the structure, which DFT may not use (40 atoms): 10 s on 4 vCPUs (Intel Xeon).", "r²SCAN single point, 22 runs (spin-polarised): from 13 s (40 atoms, 24 k-points) to 2.3 min (40 atoms, 200 k-points) on 16 vCPUs (AMD EPYC), summing to 14 min.", "r²SCAN relaxation, 3 runs (40 atoms, spin-polarised): from 44 s (45 k-points, 5 steps) to 2.5 min (90 k-points, 7 steps) on 16 vCPUs (AMD EPYC), summing to 4.6 min.", "r²SCAN single point with band energies, 3 runs (40 atoms, 200 k-points, spin-polarised): from 96 s (bands at 39 k-points) to 2.9 min (bands at 168 k-points) on 16 vCPUs (AMD EPYC), summing to 6.5 min.", "Together these used 6.7 vCPU-hours."]}}